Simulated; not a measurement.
{"formula": "YPd4As2", "space_group": "P4_2/mnm", "property": "Bader charges", "method": {"name": "r²SCAN, with Bader's analysis of the density", "program": "our DFT code", "known_error": "In our tests on over 100 crystals, our DFT code's and VASP's mean charges of an element differed by 0.01 e in the median, and by about 0.3 e at most, in perchlorates, where our DFT code's match a calculation with all the electrons."}, "notes": ["A Bader charge is not an oxidation state: in a salt it's usually smaller, and in an alloy it also counts how the atoms share the space.", "Our own script averages the atoms' charges, and gives any maximum of the density on a bond between two like atoms of a non-metal or metalloid to those atoms.", "Electrons between the atoms, as in an electride, count as an atom's unless the density has a maximum there."], "values": {"mean_charges_e": {"Y": 1.82, "Pd": -0.25, "As": -0.4}, "mean_basin_volumes_Å3": {"Y": 15.7, "Pd": 16.9, "As": 18.2}}, "structure": {"cell": {"a": 7.696, "c": 4.043}, "sites": [["Y", "2a", 0, 0, 0], ["Pd", "8i", 0.1629, 0.5861, 0], ["As", "4f", 0.2785, 0.2785, 0]], "relaxed_in": "r²SCAN", "starting_structure": "a calculated one, made by putting other elements into a structure from the Materials Project or the Crystallography Open Database and relaxing it with the learned potential PET-OMat"}, "ground_state": {"method": "r²SCAN", "program": "our DFT code", "energy_above_hull_meV_per_atom": 9, "magnetic_order": "none"}, "run_times": {"this_property": ["Our DFT code, r²SCAN single point with Bader charges (14 atoms, 384 k-points): 36 s on 4 vCPUs (AMD EPYC)."]}}